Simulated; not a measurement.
{"formula": "AgZnAl2", "space_group": "R3m", "property": "plasma frequency and Fermi velocity", "method": {"name": "r²SCAN", "program": "The DFT code and BoltzTraP2 26.3.1", "known_error": "In our tests on 28 metals, its plasma frequencies missed the measured ones by 13% in the median and were mostly too high, most of all in the magnets Fe and FeSn, at 1.7 and 2.6 times the measured."}, "notes": ["BoltzTraP2 interpolated the bands from 910 irreducible k-points. The sums over the Fermi surface are at 300 K, without spin–orbit coupling. The plasma frequency is Drude's, unscreened. All electrons are taken to have one mean free path λ, which isn't calculated. Correlations that make electrons heavier are left out."], "values": {"plasma_frequency_eV": 6.93, "rms_fermi_velocity_1e5_m_per_s": 12.2, "resistivity_times_mean_free_path_1e-16_ohm_m2": 13.2, "lowest_plasma_frequency_eV": 6.73, "highest_plasma_frequency_eV": 7.03, "resistivity_times_mean_free_path_along_best_axis_1e-16_ohm_m2": 13.1, "resistivity_times_mean_free_path_along_worst_axis_1e-16_ohm_m2": 13.2}, "structure": {"cell": {"a": 2.892, "c": 26.246}, "sites": [["Ag", "3a", 0, 0, 0], ["Zn", "3a", 0, 0, 0.2497], ["Al", "3a", 0, 0, 0.5021], ["Al", "3a", 0, 0, 0.7506]], "relaxed_in": "r²SCAN", "starting_structure": "a calculated one from the Alexandria database"}, "ground_state": {"method": "r²SCAN", "program": "dft", "energy_above_hull_meV_per_atom": 16, "magnetic_order": "none"}, "notes_on_the_results": {"notes": ["The plasma frequency is 7.03 eV in the ab plane and 6.73 along c, with a root mean square of 6.93. On their own k-mesh, these sums have 0.20 states per eV and atom at the Fermi level.", "The resistivity times λ is 13.1 × 10⁻¹⁶ Ω m² in the ab plane and 13.2 along c, with a harmonic mean of 13.2."]}, "run_times": {"this_property": ["r²SCAN single point with band energies, 4 runs (4 atoms, 784 k-points): from 12 s (bands at 130 k-points) to 22 s (bands at 320 k-points) on 4 vCPUs (AMD EPYC), summing to 67 s.", "r²SCAN single point with band energies (4 atoms, 784 k-points, bands at 910 k-points): 8 s on 16 vCPUs (AMD EPYC).", "BoltzTraP2, band interpolation and Boltzmann transport, 3 runs (4 atoms, 3 bands): from 6 s (130 irreducible k-points) to 8 s (910 irreducible k-points) on 4 vCPUs (AMD EPYC), summing to 20 s.", "Together these used 7.9 vCPU-minutes."]}}